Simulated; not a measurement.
{"formula": "U2PH2Se", "space_group": "P-3m1", "property": "band gap", "method": {"name": "HSE06, without phonons or spin–orbit coupling", "program": "dft", "known_error": "In our tests HSE06 left no gap in two magnets that are measured to have one of about 1 eV or more."}, "notes": ["The calculation keeps the crystal's symmetry, so it could miss a gap that needs orbitals or charges to order, or atoms to pair.", "The remaining notes are on the crystal's structure and ground state.", "A partly filled 5f shell has several states in r²SCAN, and a calculation can end in one that is up to 0.1 eV per atom above the lowest, with another gap and another ranking of the magnetic orders. In our tests, r²SCAN's volumes for metals with moments on uranium ran from 4% too small to 7% too large.", "DFT can miss strong correlation in the 5f bands of uranium, so the real states at the Fermi level may be quite different.", "r²SCAN can give a metal moments that are too large, or that the real one lacks, and can choose the wrong order."], "caution": "The crystal's structure or ground state is in some doubt; see the notes after the results.", "values": {"band_gap_eV": 0.0}, "structure": {"cell": {"a": 3.888, "c": 7.681}, "sites": [["U", "2d", "1/3", "2/3", 0.2365], ["P", "1a", 0, 0, 0], ["H", "2d", "1/3", "2/3", 0.7539], ["Se", "1b", 0, 0, 0.5]], "relaxed_in": "r²SCAN", "starting_structure": "a calculated one from the Alexandria database"}, "ground_state": {"method": "r²SCAN", "program": "dft", "energy_above_hull_meV_per_atom": 0, "band_gap_eV": 0.0, "band_gap_with_spin_orbit_eV": 0.0, "magnetic_order": "antiferromagnetic", "kind_of_order_is_decided_in_this_method": false}, "notes_on_the_results": {"notes": ["The remaining notes are on the crystal's structure and ground state.", "The ground state's moments on uranium are the spins alone, without the orbital moments that spin–orbit coupling brings. The real moments on uranium, and their order, may be quite different, and in many such metals they vanish.", "The magnetic order is undecided, since the lowest states are too close to rank with confidence."]}, "run_times": {"this_property": ["HSE06 single point with band energies (12 atoms, 98 k-points, bands at 5 k-points, spin-polarised): 5.1 min on 16 vCPUs (Intel Xeon).", "PBEsol+U single point, 4 runs (12 atoms, 16 k-points, spin-polarised): 9 s to 1.9 min each on 4 vCPUs (Intel Xeon), summing to 3.4 min.", "PBEsol+U search for the lowest filling of the orbitals (12 atoms, 16 k-points, spin-polarised, light settings): 37 s on 4 vCPUs (Intel Xeon).", "HSE06 single point with band energies, with its SCF unconverged, 6 runs (12 atoms, 98 k-points, bands at 5 k-points, spin-polarised): 2.5 to 7.5 min each on 16 vCPUs (Intel Xeon), summing to 30 min.", "Together these used 9.6 vCPU-hours."]}}